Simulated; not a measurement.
{"series": "On α-AlF₃(01-12) at its fivefold site, Si(CH₃)₃L hands one L to one Al atom, and leaves with one of the surface's halogen atoms", "what_changes": "the ligand L", "about": "These values are gathered from the members' own records, and the series may have further members that aren't given here. A pair of members is compared in the methods that have both. The methods disagree on it if two put it in opposite orders, each by more than any stated margin, and it's otherwise too close to tell if one is within that margin. Signs are counted likewise. A percentage is null where the mean size is within the margin. Agreement between methods doesn't show that they're right.", "quantities": [{"quantity": "the barrier from the lowest earlier minimum on the surface to the saddle, in eV", "methods_and_checks": ["A model of a step in thermal atomic layer etching. Materials and reagents are varied systematically, so this pair needn't be a known or workable etch. A star marks what is bound to the surface. Each gas is the one written molecule, though some would condense or form dimers, as those of Al and Ga do strongly. Plane-wave PAW DFT on slabs in the DFT code, with no zero-point terms. A learned potential proposed the structures, r²SCAN+rVV10 converged them, and any other method is a single point on those. This sort missed our check against the temperatures at which chlorosilanes begin to exchange Cl for F on fluoride powders, which tests only an order. Over 14 cases, the path's highest point over the free reagent in r²SCAN+rVV10 put 16 of 22 like pairs (73%) in the measured order, where the mark was 75% and chance gives 50%. No other reagent or sort of surface was tested. Si(CH₃)₄, which doesn't react, lay above SiCl₄ on 5 of the 5 fluorides that have both values, where the mark was 5 of 6. No single step's measured barrier was found. RPBE has no dispersion term, so can put a state that dispersion binds, as it does a large adsorbed molecule, far too high. The methods' agreement is therefore also counted without it. A search with twice the effort and another seed led DFT to a highest saddle or a product over 0.1 eV lower in 8 of 28 repeated cases (by up to 1.19 eV), and to another sort of outcome in 3. On bare oxides alone, it found a lower one in 4 of 7. "], "members": [{"member": "CH₃", "note": "F* + Si(CH₃)₄ → CH₃* + SiF(CH₃)₃. Si goes to a terminal F that isn't bonded to that Al atom. In r²SCAN+rVV10 this path's own products lie 0.9 eV above the saddle.", "r²SCAN+rVV10": 1.27, "HSE06-D3(BJ)": 1.32, "rev-vdW-DF2": 1.18, "RPBE": 1.32, "ωB97M-V": 1.2}, {"member": "Cl", "note": "F* + SiCl(CH₃)₃ → Cl* + SiF(CH₃)₃. Si goes to a terminal F that isn't bonded to that Al atom. In r²SCAN+rVV10 this path's own products lie 0.5 eV above the saddle. Once the gas had left, the ligand moved to another atom.", "r²SCAN+rVV10": 0.61, "HSE06-D3(BJ)": 0.67, "rev-vdW-DF2": 0.62, "RPBE": 0.82, "ωB97M-V": 0.59}, {"member": "NMe₂", "note": "F* + Si(CH₃)₃(NMe₂) → NMe₂* + SiF(CH₃)₃. NMe₂ is dimethylamide. Si goes to a terminal F that isn't bonded to that Al atom. In r²SCAN+rVV10 this path's own products lie 1.1 eV above the saddle. Its own record lists a doubt.", "r²SCAN+rVV10": 1.46, "HSE06-D3(BJ)": 1.49, "rev-vdW-DF2": 1.37, "RPBE": 1.3, "ωB97M-V": 1.5}], "agreement": {"margin": 0.03, "all methods but RPBE": {"on_each_member's_sign": {"agree": 3, "disagree": 0}, "on_each_pair's_order": {"agree": 3, "disagree": 0}}, "all methods": {"on_each_member's_sign": {"agree": 3, "disagree": 0}, "on_each_pair's_order": {"agree": 2, "disagree": 0, "too_close_to_tell": 1}}, "HSE06-D3(BJ) against r²SCAN+rVV10": {"on_each_member's_sign": {"agree": 3, "disagree": 0}, "on_each_pair's_order": {"agree": 3, "disagree": 0}, "mean_difference": 0.0467, "mean_absolute_difference_as_percent_of_the_mean_size": 4.2, "mean_absolute_difference_in_changes_between_members_as_percent_of_their_mean_size": 3.5}, "rev-vdW-DF2 against r²SCAN+rVV10": {"on_each_member's_sign": {"agree": 3, "disagree": 0}, "on_each_pair's_order": {"agree": 3, "disagree": 0}, "mean_difference": -0.0567, "mean_absolute_difference_as_percent_of_the_mean_size": 5.7, "mean_absolute_difference_in_changes_between_members_as_percent_of_their_mean_size": 11.8}, "ωB97M-V against r²SCAN+rVV10": {"on_each_member's_sign": {"agree": 3, "disagree": 0}, "on_each_pair's_order": {"agree": 3, "disagree": 0}, "mean_difference": -0.0167, "mean_absolute_difference_as_percent_of_the_mean_size": 3.9, "mean_absolute_difference_in_changes_between_members_as_percent_of_their_mean_size": 12.9}, "RPBE against r²SCAN+rVV10": {"on_each_member's_sign": {"agree": 3, "disagree": 0}, "on_each_pair's_order": {"agree": 2, "disagree": 0, "too_close_to_tell": 1}, "mean_difference": 0.0333, "mean_absolute_difference_as_percent_of_the_mean_size": 12.6, "mean_absolute_difference_in_changes_between_members_as_percent_of_their_mean_size": 43.5}}}, {"quantity": "the largest rise on the whole way from the reactants to the products, any desorption included, in eV", "methods_and_checks": ["A model of a step in thermal atomic layer etching. Materials and reagents are varied systematically, so this pair needn't be a known or workable etch. A star marks what is bound to the surface. Each gas is the one written molecule, though some would condense or form dimers, as those of Al and Ga do strongly. Plane-wave PAW DFT on slabs in the DFT code, with no zero-point terms. A learned potential proposed the structures, r²SCAN+rVV10 converged them, and any other method is a single point on those. This sort missed our check against the temperatures at which chlorosilanes begin to exchange Cl for F on fluoride powders, which tests only an order. Over 14 cases, the path's highest point over the free reagent in r²SCAN+rVV10 put 16 of 22 like pairs (73%) in the measured order, where the mark was 75% and chance gives 50%. No other reagent or sort of surface was tested. Si(CH₃)₄, which doesn't react, lay above SiCl₄ on 5 of the 5 fluorides that have both values, where the mark was 5 of 6. No single step's measured barrier was found. RPBE has no dispersion term, so can put a state that dispersion binds, as it does a large adsorbed molecule, far too high. The methods' agreement is therefore also counted without it. A search with twice the effort and another seed led DFT to a highest saddle or a product over 0.1 eV lower in 8 of 28 repeated cases (by up to 1.19 eV), and to another sort of outcome in 3. On bare oxides alone, it found a lower one in 4 of 7. "], "members": [{"member": "CH₃", "note": "F* + Si(CH₃)₄ → CH₃* + SiF(CH₃)₃. Si goes to a terminal F that isn't bonded to that Al atom. In r²SCAN+rVV10 this path's own products lie 0.9 eV above the saddle.", "r²SCAN+rVV10": 2.14, "HSE06-D3(BJ)": 2.1, "rev-vdW-DF2": 1.88, "RPBE": 1.45, "ωB97M-V": 2.04}, {"member": "Cl", "note": "F* + SiCl(CH₃)₃ → Cl* + SiF(CH₃)₃. Si goes to a terminal F that isn't bonded to that Al atom. In r²SCAN+rVV10 this path's own products lie 0.5 eV above the saddle. Once the gas had left, the ligand moved to another atom. In r²SCAN+rVV10 it is the leaving molecule's desorption (with any later settling of the surface), after the exchange, from the most strongly bound state that a separate search found, into which no path was calculated. Along the path alone it's 1.16 eV.", "r²SCAN+rVV10": 1.83, "HSE06-D3(BJ)": 1.73, "rev-vdW-DF2": 1.6, "RPBE": 0.82, "ωB97M-V": 1.81}, {"member": "NMe₂", "note": "F* + Si(CH₃)₃(NMe₂) → NMe₂* + SiF(CH₃)₃. NMe₂ is dimethylamide. Si goes to a terminal F that isn't bonded to that Al atom. In r²SCAN+rVV10 this path's own products lie 1.1 eV above the saddle. Its path ends far above the lowest product."}], "agreement": {"margin": 0.03, "all methods but RPBE": {"on_each_member's_sign": {"agree": 2, "disagree": 0}, "on_each_pair's_order": {"agree": 1, "disagree": 0}}, "all methods": {"on_each_member's_sign": {"agree": 2, "disagree": 0}, "on_each_pair's_order": {"agree": 1, "disagree": 0}}, "HSE06-D3(BJ) against r²SCAN+rVV10": {"on_each_member's_sign": {"agree": 2, "disagree": 0}, "on_each_pair's_order": {"agree": 1, "disagree": 0}, "mean_difference": -0.07, "mean_absolute_difference_as_percent_of_the_mean_size": 3.5, "mean_absolute_difference_in_changes_between_members_as_percent_of_their_mean_size": 19.4}, "rev-vdW-DF2 against r²SCAN+rVV10": {"on_each_member's_sign": {"agree": 2, "disagree": 0}, "on_each_pair's_order": {"agree": 1, "disagree": 0}, "mean_difference": -0.245, "mean_absolute_difference_as_percent_of_the_mean_size": 12.3, "mean_absolute_difference_in_changes_between_members_as_percent_of_their_mean_size": 9.7}, "ωB97M-V against r²SCAN+rVV10": {"on_each_member's_sign": {"agree": 2, "disagree": 0}, "on_each_pair's_order": {"agree": 1, "disagree": 0}, "mean_difference": -0.06, "mean_absolute_difference_as_percent_of_the_mean_size": 3.0, "mean_absolute_difference_in_changes_between_members_as_percent_of_their_mean_size": 25.8}, "RPBE against r²SCAN+rVV10": {"on_each_member's_sign": {"agree": 2, "disagree": 0}, "on_each_pair's_order": {"agree": 1, "disagree": 0}, "mean_difference": -0.85, "mean_absolute_difference_as_percent_of_the_mean_size": 42.8, "mean_absolute_difference_in_changes_between_members_as_percent_of_their_mean_size": 103.2}}}, {"quantity": "the saddle's energy from the gas, in eV", "methods_and_checks": ["A model of a step in thermal atomic layer etching. Materials and reagents are varied systematically, so this pair needn't be a known or workable etch. A star marks what is bound to the surface. Each gas is the one written molecule, though some would condense or form dimers, as those of Al and Ga do strongly. Plane-wave PAW DFT on slabs in the DFT code, with no zero-point terms. A learned potential proposed the structures, r²SCAN+rVV10 converged them, and any other method is a single point on those. This sort missed our check against the temperatures at which chlorosilanes begin to exchange Cl for F on fluoride powders, which tests only an order. Over 14 cases, the path's highest point over the free reagent in r²SCAN+rVV10 put 16 of 22 like pairs (73%) in the measured order, where the mark was 75% and chance gives 50%. No other reagent or sort of surface was tested. Si(CH₃)₄, which doesn't react, lay above SiCl₄ on 5 of the 5 fluorides that have both values, where the mark was 5 of 6. No single step's measured barrier was found. RPBE has no dispersion term, so can put a state that dispersion binds, as it does a large adsorbed molecule, far too high. The methods' agreement is therefore also counted without it. A search with twice the effort and another seed led DFT to a highest saddle or a product over 0.1 eV lower in 8 of 28 repeated cases (by up to 1.19 eV), and to another sort of outcome in 3. On bare oxides alone, it found a lower one in 4 of 7. "], "members": [{"member": "CH₃", "note": "F* + Si(CH₃)₄ → CH₃* + SiF(CH₃)₃. Si goes to a terminal F that isn't bonded to that Al atom. In r²SCAN+rVV10 this path's own products lie 0.9 eV above the saddle.", "r²SCAN+rVV10": 0.33, "HSE06-D3(BJ)": 0.43, "rev-vdW-DF2": 0.44, "RPBE": 1.45, "ωB97M-V": 0.31}, {"member": "Cl", "note": "F* + SiCl(CH₃)₃ → Cl* + SiF(CH₃)₃. Si goes to a terminal F that isn't bonded to that Al atom. In r²SCAN+rVV10 this path's own products lie 0.5 eV above the saddle. Once the gas had left, the ligand moved to another atom.", "r²SCAN+rVV10": -0.54, "HSE06-D3(BJ)": -0.43, "rev-vdW-DF2": -0.35, "RPBE": 0.78, "ωB97M-V": -0.55}, {"member": "NMe₂", "note": "F* + Si(CH₃)₃(NMe₂) → NMe₂* + SiF(CH₃)₃. NMe₂ is dimethylamide. Si goes to a terminal F that isn't bonded to that Al atom. In r²SCAN+rVV10 this path's own products lie 1.1 eV above the saddle. Its own record lists a doubt.", "r²SCAN+rVV10": -0.1, "HSE06-D3(BJ)": 0.15, "rev-vdW-DF2": 0.17, "RPBE": 1.85, "ωB97M-V": -0.07}], "agreement": {"margin": 0.03, "all methods but RPBE": {"on_each_member's_sign": {"agree": 2, "disagree": 1}, "on_each_pair's_order": {"agree": 3, "disagree": 0}}, "all methods": {"on_each_member's_sign": {"agree": 1, "disagree": 2}, "on_each_pair's_order": {"agree": 2, "disagree": 1}}, "HSE06-D3(BJ) against r²SCAN+rVV10": {"on_each_member's_sign": {"agree": 2, "disagree": 1}, "on_each_pair's_order": {"agree": 3, "disagree": 0}, "mean_difference": 0.153, "mean_absolute_difference_as_percent_of_the_mean_size": 47.4, "mean_absolute_difference_in_changes_between_members_as_percent_of_their_mean_size": 17.2}, "rev-vdW-DF2 against r²SCAN+rVV10": {"on_each_member's_sign": {"agree": 2, "disagree": 1}, "on_each_pair's_order": {"agree": 3, "disagree": 0}, "mean_difference": 0.19, "mean_absolute_difference_as_percent_of_the_mean_size": 58.8, "mean_absolute_difference_in_changes_between_members_as_percent_of_their_mean_size": 18.4}, "ωB97M-V against r²SCAN+rVV10": {"on_each_member's_sign": {"agree": 3, "disagree": 0}, "on_each_pair's_order": {"agree": 3, "disagree": 0}, "mean_difference": 0.0, "mean_absolute_difference_as_percent_of_the_mean_size": 6.2, "mean_absolute_difference_in_changes_between_members_as_percent_of_their_mean_size": 5.7}, "RPBE against r²SCAN+rVV10": {"on_each_member's_sign": {"agree": 1, "disagree": 2}, "on_each_pair's_order": {"agree": 2, "disagree": 1}, "mean_difference": 1.46, "mean_absolute_difference_as_percent_of_the_mean_size": 452.6, "mean_absolute_difference_in_changes_between_members_as_percent_of_their_mean_size": 95.4}}}, {"quantity": "the adsorption energy, in eV", "methods_and_checks": ["A model of a step in thermal atomic layer etching. Materials and reagents are varied systematically, so this pair needn't be a known or workable etch. A star marks what is bound to the surface. Each gas is the one written molecule, though some would condense or form dimers, as those of Al and Ga do strongly. Plane-wave PAW DFT on slabs in the DFT code, with no zero-point terms. A learned potential proposed the structures, r²SCAN+rVV10 converged them, and any other method is a single point on those. This sort missed our check against the temperatures at which chlorosilanes begin to exchange Cl for F on fluoride powders, which tests only an order. Over 14 cases, the path's highest point over the free reagent in r²SCAN+rVV10 put 16 of 22 like pairs (73%) in the measured order, where the mark was 75% and chance gives 50%. No other reagent or sort of surface was tested. Si(CH₃)₄, which doesn't react, lay above SiCl₄ on 5 of the 5 fluorides that have both values, where the mark was 5 of 6. No single step's measured barrier was found. RPBE has no dispersion term, so can put a state that dispersion binds, as it does a large adsorbed molecule, far too high. The methods' agreement is therefore also counted without it. A search with twice the effort and another seed led DFT to a highest saddle or a product over 0.1 eV lower in 8 of 28 repeated cases (by up to 1.19 eV), and to another sort of outcome in 3. On bare oxides alone, it found a lower one in 4 of 7. "], "members": [{"member": "CH₃", "note": "F* + Si(CH₃)₄ → CH₃* + SiF(CH₃)₃.", "r²SCAN+rVV10": -0.94, "HSE06-D3(BJ)": -0.89, "rev-vdW-DF2": -0.74, "RPBE": 0.13, "ωB97M-V": -0.89}, {"member": "Cl", "note": "F* + SiCl(CH₃)₃ → Cl* + SiF(CH₃)₃. Once the gas had left, the ligand moved to another atom.", "r²SCAN+rVV10": -1.15, "HSE06-D3(BJ)": -1.09, "rev-vdW-DF2": -0.98, "RPBE": -0.04, "ωB97M-V": -1.13}, {"member": "NMe₂", "note": "F* + Si(CH₃)₃(NMe₂) → NMe₂* + SiF(CH₃)₃. NMe₂ is dimethylamide. Its own record lists a doubt.", "r²SCAN+rVV10": -1.56, "HSE06-D3(BJ)": -1.34, "rev-vdW-DF2": -1.19, "RPBE": 0.55, "ωB97M-V": -1.56}], "agreement": {"margin": 0.03, "all methods but RPBE": {"on_each_member's_sign": {"agree": 3, "disagree": 0}, "on_each_pair's_order": {"agree": 3, "disagree": 0}}, "all methods": {"on_each_member's_sign": {"agree": 1, "disagree": 2}, "on_each_pair's_order": {"agree": 1, "disagree": 2}}, "HSE06-D3(BJ) against r²SCAN+rVV10": {"on_each_member's_sign": {"agree": 3, "disagree": 0}, "on_each_pair's_order": {"agree": 3, "disagree": 0}, "mean_difference": 0.11, "mean_absolute_difference_as_percent_of_the_mean_size": 9.0, "mean_absolute_difference_in_changes_between_members_as_percent_of_their_mean_size": 27.4}, "rev-vdW-DF2 against r²SCAN+rVV10": {"on_each_member's_sign": {"agree": 3, "disagree": 0}, "on_each_pair's_order": {"agree": 3, "disagree": 0}, "mean_difference": 0.247, "mean_absolute_difference_as_percent_of_the_mean_size": 20.3, "mean_absolute_difference_in_changes_between_members_as_percent_of_their_mean_size": 32.3}, "ωB97M-V against r²SCAN+rVV10": {"on_each_member's_sign": {"agree": 3, "disagree": 0}, "on_each_pair's_order": {"agree": 3, "disagree": 0}, "mean_difference": 0.0233, "mean_absolute_difference_as_percent_of_the_mean_size": 1.9, "mean_absolute_difference_in_changes_between_members_as_percent_of_their_mean_size": 8.1}, "RPBE against r²SCAN+rVV10": {"on_each_member's_sign": {"agree": 1, "disagree": 2}, "on_each_pair's_order": {"agree": 1, "disagree": 2}, "mean_difference": 1.43, "mean_absolute_difference_as_percent_of_the_mean_size": 117.5, "mean_absolute_difference_in_changes_between_members_as_percent_of_their_mean_size": 167.7}}}, {"quantity": "the reaction energy, in eV", "methods_and_checks": ["A model of a step in thermal atomic layer etching. Materials and reagents are varied systematically, so this pair needn't be a known or workable etch. A star marks what is bound to the surface. Each gas is the one written molecule, though some would condense or form dimers, as those of Al and Ga do strongly. Plane-wave PAW DFT on slabs in the DFT code, with no zero-point terms. A learned potential proposed the structures, r²SCAN+rVV10 converged them, and any other method is a single point on those. This sort missed our check against the temperatures at which chlorosilanes begin to exchange Cl for F on fluoride powders, which tests only an order. Over 14 cases, the path's highest point over the free reagent in r²SCAN+rVV10 put 16 of 22 like pairs (73%) in the measured order, where the mark was 75% and chance gives 50%. No other reagent or sort of surface was tested. Si(CH₃)₄, which doesn't react, lay above SiCl₄ on 5 of the 5 fluorides that have both values, where the mark was 5 of 6. No single step's measured barrier was found. RPBE has no dispersion term, so can put a state that dispersion binds, as it does a large adsorbed molecule, far too high. The methods' agreement is therefore also counted without it. A search with twice the effort and another seed led DFT to a highest saddle or a product over 0.1 eV lower in 8 of 28 repeated cases (by up to 1.19 eV), and to another sort of outcome in 3. On bare oxides alone, it found a lower one in 4 of 7. "], "members": [{"member": "CH₃", "note": "F* + Si(CH₃)₄ → CH₃* + SiF(CH₃)₃.", "r²SCAN+rVV10": 1.2, "HSE06-D3(BJ)": 1.21, "rev-vdW-DF2": 1.14, "RPBE": 1.25, "ωB97M-V": 1.15}, {"member": "Cl", "note": "F* + SiCl(CH₃)₃ → Cl* + SiF(CH₃)₃. Once the gas had left, the ligand moved to another atom. A first search with the ligand held on the reacting atom put it 0.7 eV higher in r²SCAN+rVV10.", "r²SCAN+rVV10": -0.05, "HSE06-D3(BJ)": -0.05, "rev-vdW-DF2": -0.01, "RPBE": 0.07, "ωB97M-V": -0.07}, {"member": "NMe₂", "note": "F* + Si(CH₃)₃(NMe₂) → NMe₂* + SiF(CH₃)₃. NMe₂ is dimethylamide. The surface after is in the lowest form that was found with the ligand on that atom, and not the path's own. Its own record lists a doubt.", "r²SCAN+rVV10": 0.11, "rev-vdW-DF2": 0.14, "RPBE": 0.64, "HSE06-D3(BJ)": 0.2, "ωB97M-V": 0.07}], "agreement": {"margin": 0.03, "all methods but RPBE": {"on_each_member's_sign": {"agree": 2, "disagree": 0, "too_close_to_tell": 1}, "on_each_pair's_order": {"agree": 3, "disagree": 0}}, "all methods": {"on_each_member's_sign": {"agree": 2, "disagree": 1}, "on_each_pair's_order": {"agree": 3, "disagree": 0}}, "HSE06-D3(BJ) against r²SCAN+rVV10": {"on_each_member's_sign": {"agree": 3, "disagree": 0}, "on_each_pair's_order": {"agree": 3, "disagree": 0}, "mean_difference": 0.0333, "mean_absolute_difference_as_percent_of_the_mean_size": 7.4, "mean_absolute_difference_in_changes_between_members_as_percent_of_their_mean_size": 7.2}, "rev-vdW-DF2 against r²SCAN+rVV10": {"on_each_member's_sign": {"agree": 2, "disagree": 0, "too_close_to_tell": 1}, "on_each_pair's_order": {"agree": 3, "disagree": 0}, "mean_difference": 0.00333, "mean_absolute_difference_as_percent_of_the_mean_size": 9.6, "mean_absolute_difference_in_changes_between_members_as_percent_of_their_mean_size": 8.0}, "ωB97M-V against r²SCAN+rVV10": {"on_each_member's_sign": {"agree": 3, "disagree": 0}, "on_each_pair's_order": {"agree": 3, "disagree": 0}, "mean_difference": -0.0367, "mean_absolute_difference_as_percent_of_the_mean_size": 8.1, "mean_absolute_difference_in_changes_between_members_as_percent_of_their_mean_size": 2.4}, "RPBE against r²SCAN+rVV10": {"on_each_member's_sign": {"agree": 2, "disagree": 1}, "on_each_pair's_order": {"agree": 3, "disagree": 0}, "mean_difference": 0.233, "mean_absolute_difference_as_percent_of_the_mean_size": 51.5, "mean_absolute_difference_in_changes_between_members_as_percent_of_their_mean_size": 38.4}}}]}